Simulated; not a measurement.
{"formula": "CaHg3F8", "space_group": "Pm-3m", "property": "effective masses", "method": {"name": "r²SCAN without spin–orbit coupling or phonons, as the bare bands' conductivity masses, averaged over each edge's carriers at 300 K", "program": "The DFT code and BoltzTraP2 26.3.1", "known_error": "We have no test on bands as narrow as its holes', whose masses depend strongly on the functional, and whose real carriers often hop as small polarons, while in our tests the electrons' masses of 12 semiconductors were 8% off HSE06's."}, "notes": ["The distance to the next band is the least at one k-point, among the states within 0.1 eV of the edge.", "Spin–orbit coupling on its heavy atoms can change the masses markedly.", "The remaining notes are on the crystal's structure and ground state.", "The gap of a halide in r²SCAN is typically 25 to 35% too narrow, by our tests.", "With spin–orbit coupling a gap in r²SCAN is usually too narrow, so it needn't be nearer the real one than the gap without."], "values": {"electron_mass_mₑ": 0.43, "electron_density_of_states_mass_mₑ": 0.42, "effective_density_of_conduction_states_at_300_K_per_cm3": 6.9e+18, "conduction_bottom_at": "Γ", "distance_to_the_next_conduction_band_eV": 3.29, "hole_mass_mₑ": 9.8, "hole_density_of_states_mass_mₑ": 22, "effective_density_of_valence_states_at_300_K_per_cm3": 2.5e+21, "valence_top_at": "Γ", "distance_to_the_next_valence_band_eV": 0.0}, "structure": {"cell": {"a": 5.524}, "sites": [["Ca", "1a", 0, 0, 0], ["Hg", "3c", 0, 0.5, 0.5], ["F", "8g", 0.2466, 0.2466, 0.2466]], "relaxed_in": "r²SCAN", "starting_structure": "a calculated one from the Alexandria database"}, "ground_state": {"method": "r²SCAN", "program": "dft", "energy_above_hull_meV_per_atom": 0, "magnetic_order": "none"}, "notes_on_the_results": {"notes": ["Three bands meet at the valence top, to within 5 meV."]}, "run_times": {"this_property": ["r²SCAN single point with band energies, 2 runs (12 atoms, 54 k-points): 6 s (bands at 28 k-points) and 14 s (bands at 107 k-points) on 4 vCPUs (AMD EPYC).", "r²SCAN single point with band energies, 3 runs (12 atoms, 54 k-points): from 6 s (bands at 134 k-points) to 10 s (bands at 320 k-points) on 16 vCPUs, summing to 25 s.", "BoltzTraP2, band interpolation and Boltzmann transport (12 atoms, 8 bands, 245 irreducible k-points): 10 s on 4 vCPUs (Intel Xeon).", "Together these used 8.7 vCPU-minutes."]}}